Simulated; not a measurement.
{"formula": "CuF", "space_group": "F-43m", "property": "relaxed structure and ground state", "method": {"name": "r²SCAN", "program": "VASP 6.6.1", "in_general": "The crystal is relaxed with density functional theory in VASP, a plane-wave PAW code, using r²SCAN, a meta-GGA functional, with spin. DFT starts from a learned potential's guess (PET-MAD or PET-OMat) where that lies near the starting structure, and from the starting structure too where the guess goes far. A few collinear magnetic orders are tried wherever a moment survives, and the relaxation keeps the starting symmetry unless such an order lowers it. All this is at 0 K, for perfectly ordered crystals, without zero-point energy, spin–orbit coupling, a Hubbard U or long-range dispersion forces. VASP gives the energies, forces and stresses, and our own optimiser moves the atoms and the cell, with the stress corrected for the finite cutoff.", "caveats": ["The ground state's runs didn't search the filling of the open d or f shell, so a state of lower energy, perhaps with a gap, may have been missed.", "This zinc-blende CuF rests on an early report, and its existence is doubted."]}, "caution": "Some of these results are doubtful; see the notes after them.", "structure": {"cell": {"a": 4.779}, "sites": [["Cu", "4a", 0, 0, 0], ["F", "4c", 0.25, 0.25, 0.25]], "relaxed_in": "r²SCAN", "starting_structure": "a calculated one from the Materials Project", "before_relaxation": {"space_group": "F-43m", "cell": {"a": 4.847}, "sites": [["Cu", "4a", 0, 0, 0], ["F", "4c", 0.25, 0.25, 0.25]]}}, "values": {"volume_Å3_per_atom": 13.64, "density_g_per_cm3": 5.02, "formation_energy_eV_per_atom": -0.937, "cohesive_energy_eV_per_atom": 3.3, "band_gap_eV": 0.0, "magnetic_order": "ferromagnetic", "net_spin_moment_μB_per_formula_unit": 0.06, "largest_atomic_spin_moment_μB": 0.06}, "notes_on_the_results": {"notes": ["Relaxed CuF: space group F-43m, 2 atoms in the primitive cell, 13.64 Å³ per atom, 5.02 g/cm³", "Neighbours: Cu has 4 F at 2.07 Å [CuF₄ tetrahedron]. F has 4 Cu at 2.07 Å. The shortest Cu–Cu distance is 3.38 Å.", "Formation energy: −0.937 eV per atom, from fcc Cu (space group Fm-3m) and F₂ molecules.", "Cohesive energy: 3.30 eV per atom, from free atoms. The elements' own are Cu 3.89, F 0.84.", "Magnetism: undecided, since the lowest states are too close to rank with confidence. The results here are for one of them, which is ferromagnetic, with a net moment of 0.06 μB per formula unit (μ₀M = 0.026 T). The moments within atomic spheres, whose radii are about 0.4 of each atom's shortest bond and so grow with it, are Cu 0.06 μB.", "This is the lowest state found from four collinear starts. On the structure relaxed from parallel spins, rougher runs with fewer k-points give the states these energies in meV per Cu: parallel, 0; no moments, +0.6. With each relaxed and with the full k-points, the best other state lies 0.5 meV per Cu higher.", "Band gap (r²SCAN): none, so it is a metal. The density of states at the Fermi level, averaged over about 0.1 eV, is 0.63 per eV per atom. Its spin polarisation is 61%, in favour of the minority spin."]}, "run_times": {"this_calculation": ["The learned potential PET-MAD, first guess at the structure, which DFT may not use (2 atoms): 13 s on 4 vCPUs (Intel Xeon).", "VASP, r²SCAN single point, 5 runs (light settings): from 10 s (2 atoms, 8×8×8 k-mesh) to 40 s (4 atoms, 256 k-points, spin-polarised) on 4 vCPUs (AMD EPYC), summing to 2.0 min.", "The learned potential PET-OMat, finite-difference Hessian to precondition DFT's relaxation, 3 runs (2 atoms): 11 to 12 s each on 4 vCPUs (Intel Xeon), summing to 34 s.", "VASP, r²SCAN relaxation, 3 runs (2 atoms): from 79 s (16×16×16 k-mesh, 2 steps) to 2.1 min (16×16×16 k-mesh, spin-polarised, 4 steps) on 4 vCPUs (AMD EPYC), summing to 4.9 min.", "VASP, r²SCAN single point with band energies (2 atoms, 16×16×16 k-mesh, bands at 145 k-points, spin-polarised): 99 s on 4 vCPUs (AMD EPYC).", "Together these used 38 vCPU-minutes."]}}